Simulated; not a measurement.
{"material": "amorphous Si₁O₁.₂₂N₀.₅₂ on Si", "family": "amorphous insulators on silicon, germanium and other cubic channels", "design": {"channel": "Si", "host": "Si", "guest": "Si", "share": 0.2, "nitrogen": 0.3}, "what": "one periodic stack of amorphous Si₁O₁.₂₂N₀.₅₂ and Si(001), with two interfaces", "formula": "N30O71Si138", "method": "A stack is periodic, with two abrupt interfaces on Si(001), and has no native oxide, interlayer, hydrogen or fixed charge. The insulator has just enough extra anions to take the electrons of the faces' cut bonds. The insulator was melted and quenched between the faces by the learned potential PET-MAD, with every mass set to 25 u, under restraints that keep the channel whole, its back bonds free of anions, the anions apart and the film unpolarised. Then r²SCAN relaxed it for up to about eight steps at one k-point, with the channel's inner planes held, and lined up the two sides by the potentials at their atoms. The insulator's edges are medians over 6 cells of the glass alone, which PET-MAD quenched and r²SCAN relaxed. They are from PBE0 with 1/ε∞ of exact exchange, in one snapshot of PET-MAD's zero-point and 300 K vibrations. The channel's edges are HSE06's at r²SCAN's lattice, with the valence edge raised as spin–orbit coupling raises r²SCAN's. The code is our DFT code, but for the channel's lattice and spin–orbit shift and the glass's ε∞, which are VASP's.", "check_against_measurements": {"summary": "This method failed its check, against internal photoemission from one group on 12 channels and photoemission from seven groups on silicon. Between channels, a change in the insulator's conduction edge over the channel's valence edge was 0.68 eV off (root mean square), where 0.5 was allowed and predicting no change gives 0.70. A change of insulator was 0.69 eV off for electrons, against 0.64, and 0.87 for holes, against 0.92. Without silica, both were about twice as far off as predicting no change. Against internal photoemission, the conduction edges of insulators other than silica lay 0.5 eV too low on silicon, on average, and 0.5 eV too high on germanium. Barriers for holes were 0.7 eV too high on average, and Al₂O₃'s and HfO₂'s on silicon 0.9 to 2.3 eV too high. Nine of the alloy channels weren't compared, SiGe among them. The channel's gap, which the barrier for electrons subtracts, is unchecked, as are the density, the permittivity and the bonds.", "properties": {}}, "caveats": ["The potential feels no long-range field, and it sets where the ions near the interface end up, and so the interface's dipole. Melting eight pairs again in r²SCAN moved their mean barriers by up to 0.7 eV, and the standard errors leave that out.", "A stack has a gap if r²SCAN gives it over 0.3 eV at its one k-point. The others are averaged in, and the mean is unsound if they are the majority.", "By our own rule, a cell is partly crystallised if its cations' strongest Bragg peak is over half a perfect crystal's. Glassy ones have 0.15 to 0.4 of it, and some lie between.", "The hybrid's gaps of these glasses can miss those of real films by about 2 eV either way. Silica's is 9.9 eV against a measured 8.9 (Afanas'ev and Stesmans, 2000)."], "against_photoemission": "This very pair wasn't compared. In the check's SiO₂ on Si, the insulator's conduction edge over the channel's valence edge is 0.11 eV below the median of 3 series of measurements (whose values span 0.2 eV), and the barrier for holes is 1.13 eV above the median of 5 series of measurements (whose values span 0.5 eV). Nitrogen moves the valence edge, and this design may miss by another amount.", "this_stack": {"electron_barrier_ev": 1.706, "hole_barrier_ev": 3.751, "r2scan_gap_at_one_k_point_ev": 0.18}, "mean_of_all_stacks": {"electron_barrier_ev": 2.329, "hole_barrier_ev": 3.129, "percent_with_a_gap": 60.0}, "partly_crystallised": false, "strongest_bragg_peak_of_the_cations": 0.167, "mean_atom_of_the_channel_faces": {"bonds_to_insulator_anions": 2.062, "bonds_to_insulator_cations": 0.188, "bonds_along_the_face": 0.0, "share_with_under_four_bonds": 0.0}, "largest_force_left_ev_angstrom": 0.109, "quench_ps": 13.8, "structure_from_learned_potential": {"lattice_angstrom": [[10.88, 0.0, 0.0], [0.0, 10.88, 0.0], [0.0, 0.0, 32.432]], "sites_fractional": [["Si", 0.941, 0.9477, 0.42], ["Si", 0.3134, 0.3134, 0.4247], ["Si", 0.0122, 0.4917, 0.4168], ["Si", 0.2591, 0.7744, 0.4215], ["Si", 0.4761, 0.9753, 0.4215], ["Si", 0.7335, 0.2451, 0.4233], ["Si", 0.5186, 0.5302, 0.4113], ["Si", 0.7261, 0.7315, 0.4087], ["Si", 0.1462, 0.3762, 0.3779], ["Si", 0.3808, 0.1363, 0.3842], ["Si", 0.11, 0.8712, 0.3803], ["Si", 0.37, 0.6387, 0.3756], ["Si", 0.628, 0.3768, 0.3764], ["Si", 0.8731, 0.1257, 0.3822], ["Si", 0.6139, 0.8783, 0.3739], ["Si", 0.8724, 0.6094, 0.3756], ["Si", 0.0058, 0.2481, 0.3389], ["Si", 0.2448, 0.0064, 0.3401], ["Si", 0.9966, 0.7443, 0.3358], ["Si", 0.2546, 0.5046, 0.3343], ["Si", 0.4999, 0.2493, 0.3365], ["Si", 0.7506, 0.0046, 0.3364], ["Si", 0.4963, 0.7529, 0.3326], ["Si", 0.749, 0.4945, 0.3331], ["Si", 0.125, 0.125, 0.2935], ["Si", 0.375, 0.375, 0.2935], ["Si", 0.125, 0.625, 0.2935], ["Si", 0.375, 0.875, 0.2935], ["Si", 0.625, 0.125, 0.2935], ["Si", 0.875, 0.375, 0.2935], ["Si", 0.625, 0.625, 0.2935], ["Si", 0.875, 0.875, 0.2935], ["Si", 0.0, 0.0, 0.2516], ["Si", 0.25, 0.25, 0.2516], ["Si", 0.0, 0.5, 0.2516], ["Si", 0.25, 0.75, 0.2516], ["Si", 0.5, 0.0, 0.2516], ["Si", 0.75, 0.25, 0.2516], ["Si", 0.5, 0.5, 0.2516], ["Si", 0.75, 0.75, 0.2516], ["Si", 0.125, 0.375, 0.2097], ["Si", 0.375, 0.125, 0.2097], ["Si", 0.125, 0.875, 0.2097], ["Si", 0.375, 0.625, 0.2097], ["Si", 0.625, 0.375, 0.2097], ["Si", 0.875, 0.125, 0.2097], ["Si", 0.625, 0.875, 0.2097], ["Si", 0.875, 0.625, 0.2097], ["Si", 0.0, 0.25, 0.1677], ["Si", 0.25, 0.0, 0.1677], ["Si", 0.0, 0.75, 0.1677], ["Si", 0.25, 0.5, 0.1677], ["Si", 0.5, 0.25, 0.1677], ["Si", 0.75, 0.0, 0.1677], ["Si", 0.5, 0.75, 0.1677], ["Si", 0.75, 0.5, 0.1677], ["Si", 0.125, 0.125, 0.1258], ["Si", 0.375, 0.375, 0.1258], ["Si", 0.125, 0.625, 0.1258], ["Si", 0.375, 0.875, 0.1258], ["Si", 0.625, 0.125, 0.1258], ["Si", 0.875, 0.375, 0.1258], ["Si", 0.625, 0.625, 0.1258], ["Si", 0.875, 0.875, 0.1258], ["Si", 0.0001, 0.0053, 0.0825], ["Si", 0.254, 0.2474, 0.0846], ["Si", 0.0005, 0.5031, 0.0826], ["Si", 0.2477, 0.7521, 0.0805], ["Si", 0.5067, 0.9985, 0.0848], ["Si", 0.7517, 0.248, 0.0832], ["Si", 0.4979, 0.5043, 0.0828], ["Si", 0.7538, 0.7463, 0.0846], ["Si", 0.1432, 0.3854, 0.0462], ["Si", 0.392, 0.1321, 0.044], ["Si", 0.133, 0.8957, 0.0389], ["Si", 0.3775, 0.6276, 0.0373], ["Si", 0.6373, 0.3872, 0.0436], ["Si", 0.8741, 0.1251, 0.0381], ["Si", 0.6313, 0.8711, 0.044], ["Si", 0.8849, 0.6384, 0.04], ["Si", 0.9203, 0.265, 0.9833], ["Si", 0.2848, 0.006, 0.9992], ["Si", 0.9948, 0.785, 0.9977], ["Si", 0.2821, 0.4667, 0.9983], ["Si", 0.5033, 0.2745, 0.0029], ["Si", 0.7734, 0.9605, 0.9978], ["Si", 0.4772, 0.7924, 0.0005], ["Si", 0.7666, 0.5035, 0.9994], ["N", 0.5649, 0.6362, 0.5845], ["O", 0.9497, 0.5462, 0.838], ["O", 0.1791, 0.796, 0.7746], ["N", 0.414, 0.4401, 0.4392], ["Si", 0.4249, 0.6792, 0.6095], ["Si", 0.484, 0.7518, 0.912], ["Si", 0.3201, 0.9771, 0.6102], ["O", 0.1749, 0.8017, 0.8587], ["O", 0.8234, 0.0864, 0.6331], ["O", 0.7789, 0.1799, 0.7969], ["O", 0.2218, 0.2614, 0.9047], ["Si", 0.2031, 0.0349, 0.7931], ["O", 0.5803, 0.1929, 0.6965], ["Si", 0.2632, 0.8011, 0.8184], ["N", 0.1763, 0.3223, 0.7364], ["O", 0.0127, 0.2215, 0.5915], ["O", 0.0621, 0.269, 0.9665], ["O", 0.4337, 0.0078, 0.7286], ["Si", 0.1264, 0.1728, 0.6185], ["O", 0.1714, 0.0259, 0.8903], ["O", 0.8078, 0.7992, 0.7123], ["O", 0.8797, 0.4066, 0.9894], ["Si", 0.8553, 0.2553, 0.7614], ["O", 0.301, 0.8398, 0.7013], ["Si", 0.6195, 0.0724, 0.4862], ["O", 0.4581, 0.4594, 0.5209], ["N", 0.8777, 0.8692, 0.9734], ["Si", 0.8905, 0.3658, 0.4905], ["N", 0.3147, 0.653, 0.8076], ["O", 0.8284, 0.6626, 0.5758], ["O", 0.0756, 0.7841, 0.5897], ["O", 0.8303, 0.7611, 0.5082], ["O", 0.7864, 0.215, 0.5632], ["O", 0.548, 0.776, 0.9563], ["O", 0.2829, 0.3021, 0.4755], ["Si", 0.9257, 0.1674, 0.5552], ["O", 0.5062, 0.9866, 0.4713], ["O", 0.6222, 0.6325, 0.4307], ["N", 0.1699, 0.0206, 0.598], ["N", 0.2723, 0.5941, 0.725], ["O", 0.879, 0.0209, 0.708], ["O", 0.9612, 0.9642, 0.471], ["Si", 0.7101, 0.5992, 0.9105], ["Si", 0.5255, 0.33, 0.6899], ["Si", 0.5221, 0.2258, 0.8884], ["N", 0.5285, 0.1909, 0.7772], ["O", 0.7341, 0.9864, 0.5007], ["Si", 0.2829, 0.431, 0.7165], ["N", 0.8572, 0.4159, 0.7687], ["Si", 0.0901, 0.6724, 0.6239], ["Si", 0.7061, 0.7162, 0.5975], ["O", 0.3949, 0.369, 0.9894], ["N", 0.3213, 0.3943, 0.8004], ["Si", 0.0411, 0.9323, 0.5935], ["N", 0.8563, 0.4928, 0.5148], ["N", 0.8349, 0.6802, 0.9068], ["O", 0.6847, 0.4682, 0.8843], ["Si", 0.5012, 0.4837, 0.5681], ["Si", 0.9201, 0.7877, 0.9256], ["Si", 0.7007, 0.0025, 0.6247], ["O", 0.2209, 0.6964, 0.6477], ["Si", 0.845, 0.6872, 0.6808], ["Si", 0.7788, 0.436, 0.7206], ["O", 0.5899, 0.6725, 0.8906], ["N", 0.6663, 0.0111, 0.7508], ["O", 0.2721, 0.0943, 0.9581], ["N", 0.6333, 0.4565, 0.6913], ["Si", 0.9374, 0.0546, 0.6638], ["N", 0.2423, 0.2797, 0.6128], ["O", 0.0718, 0.3804, 0.8146], ["Si", 0.0595, 0.4747, 0.862], ["Si", 0.2439, 0.4444, 0.6184], ["O", 0.0807, 0.9837, 0.8182], ["N", 0.8158, 0.8458, 0.432], ["O", 0.6651, 0.9549, 0.6714], ["O", 0.952, 0.0129, 0.5607], ["N", 0.4191, 0.4921, 0.8758], ["Si", 0.8885, 0.6325, 0.5284], ["O", 0.9703, 0.8893, 0.8907], ["O", 0.0795, 0.603, 0.4417], ["O", 0.5843, 0.1671, 0.523], ["O", 0.1184, 0.5293, 0.6083], ["N", 0.3288, 0.9487, 0.8147], ["O", 0.2273, 0.7488, 0.4705], ["O", 0.0434, 0.7347, 0.9524], ["Si", 0.2044, 0.6496, 0.768], ["Si", 0.4708, 0.3435, 0.7808], ["Si", 0.1331, 0.35, 0.9319], ["O", 0.701, 0.8698, 0.5982], ["Si", 0.5441, 0.1007, 0.7336], ["O", 0.0395, 0.6602, 0.5208], ["O", 0.2117, 0.1777, 0.8082], ["Si", 0.6398, 0.2151, 0.5669], ["O", 0.9876, 0.1915, 0.7532], ["Si", 0.6498, 0.0991, 0.7959], ["O", 0.2371, 0.5273, 0.5008], ["O", 0.6905, 0.5481, 0.9592], ["Si", 0.2688, 0.12, 0.9092], ["N", 0.3293, 0.0584, 0.6583], ["O", 0.6565, 0.1569, 0.8924], ["N", 0.1928, 0.0539, 0.7382], ["N", 0.3609, 0.8811, 0.9902], ["N", 0.4093, 0.1142, 0.8823], ["Si", 0.3125, 0.6973, 0.6876], ["O", 0.5836, 0.0149, 0.8314], ["O", 0.6414, 0.1371, 0.441], ["O", 0.0213, 0.3963, 0.9014], ["N", 0.223, 0.4734, 0.9485], ["O", 0.5831, 0.3562, 0.5775], ["Si", 0.3049, 0.99, 0.7058], ["O", 0.8254, 0.2165, 0.9475], ["Si", 0.3488, 0.4365, 0.4876], ["O", 0.7689, 0.3097, 0.4665], ["O", 0.5667, 0.2326, 0.9568], ["O", 0.4597, 0.3, 0.6455], ["N", 0.4556, 0.6603, 0.6638], ["Si", 0.9727, 0.49, 0.7921], ["O", 0.3533, 0.6798, 0.9214], ["Si", 0.1419, 0.6342, 0.4862], ["O", 0.9794, 0.385, 0.4496], ["N", 0.7165, 0.6717, 0.6497], ["O", 0.3614, 0.8812, 0.4228], ["Si", 0.8336, 0.8867, 0.4829], ["O", 0.956, 0.2425, 0.5131], ["O", 0.6873, 0.0236, 0.9616], ["Si", 0.0915, 0.9253, 0.8654], ["O", 0.8497, 0.5589, 0.7065], ["O", 0.9836, 0.9306, 0.6404], ["Si", 0.752, 0.9424, 0.7131], ["Si", 0.3016, 0.5454, 0.9086], ["N", 0.1994, 0.5306, 0.8674], ["O", 0.0712, 0.5771, 0.7689], ["O", 0.9738, 0.6848, 0.6557], ["Si", 0.6929, 0.156, 0.9408], ["N", 0.3671, 0.5274, 0.5958], ["N", 0.5666, 0.4254, 0.809], ["Si", 0.1943, 0.3133, 0.7899], ["Si", 0.1053, 0.1819, 0.7208], ["Si", 0.4452, 0.9861, 0.851], ["O", 0.7913, 0.2856, 0.7153], ["O", 0.2626, 0.4437, 0.6678], ["Si", 0.5589, 0.4315, 0.86], ["N", 0.4271, 0.3715, 0.728], ["O", 0.4521, 0.866, 0.8809], ["O", 0.3771, 0.8311, 0.6036], ["N", 0.0593, 0.1572, 0.6694], ["Si", 0.5962, 0.5935, 0.6685], ["Si", 0.3694, 0.1911, 0.6281], ["O", 0.3955, 0.0948, 0.589], ["O", 0.6171, 0.1068, 0.6022], ["Si", 0.3261, 0.5165, 0.8341]]}, "structure_after_r2scan": {"lattice_angstrom": [[10.88, 0.0, 0.0], [0.0, 10.88, 0.0], [0.0, 0.0, 32.432]], "sites_fractional": [["Si", 0.9387, 0.9421, 0.4204], ["Si", 0.3123, 0.3087, 0.4253], ["Si", 0.008, 0.4802, 0.4175], ["Si", 0.2546, 0.7692, 0.4204], ["Si", 0.4727, 0.9666, 0.42], ["Si", 0.7302, 0.2387, 0.4236], ["Si", 0.5171, 0.5264, 0.4119], ["Si", 0.7236, 0.7255, 0.4086], ["Si", 0.1466, 0.3719, 0.3784], ["Si", 0.3807, 0.1331, 0.3846], ["Si", 0.1058, 0.8673, 0.3801], ["Si", 0.3692, 0.6343, 0.3759], ["Si", 0.6263, 0.3729, 0.3771], ["Si", 0.8719, 0.1218, 0.3832], ["Si", 0.6125, 0.8721, 0.3733], ["Si", 0.871, 0.6029, 0.3765], ["Si", 0.0039, 0.2459, 0.3388], ["Si", 0.2437, 0.0041, 0.3402], ["Si", 0.9933, 0.7402, 0.3357], ["Si", 0.2528, 0.5022, 0.3344], ["Si", 0.4984, 0.2478, 0.3363], ["Si", 0.7486, 0.0021, 0.3364], ["Si", 0.4929, 0.7496, 0.3322], ["Si", 0.7468, 0.4916, 0.3332], ["Si", 0.125, 0.125, 0.2935], ["Si", 0.375, 0.375, 0.2935], ["Si", 0.125, 0.625, 0.2935], ["Si", 0.375, 0.875, 0.2935], ["Si", 0.625, 0.125, 0.2935], ["Si", 0.875, 0.375, 0.2935], ["Si", 0.625, 0.625, 0.2935], ["Si", 0.875, 0.875, 0.2935], ["Si", 0.0, 0.0, 0.2516], ["Si", 0.25, 0.25, 0.2516], ["Si", 0.0, 0.5, 0.2516], ["Si", 0.25, 0.75, 0.2516], ["Si", 0.5, 0.0, 0.2516], ["Si", 0.75, 0.25, 0.2516], ["Si", 0.5, 0.5, 0.2516], ["Si", 0.75, 0.75, 0.2516], ["Si", 0.125, 0.375, 0.2097], ["Si", 0.375, 0.125, 0.2097], ["Si", 0.125, 0.875, 0.2097], ["Si", 0.375, 0.625, 0.2097], ["Si", 0.625, 0.375, 0.2097], ["Si", 0.875, 0.125, 0.2097], ["Si", 0.625, 0.875, 0.2097], ["Si", 0.875, 0.625, 0.2097], ["Si", 0.0, 0.25, 0.1677], ["Si", 0.25, 0.0, 0.1677], ["Si", 0.0, 0.75, 0.1677], ["Si", 0.25, 0.5, 0.1677], ["Si", 0.5, 0.25, 0.1677], ["Si", 0.75, 0.0, 0.1677], ["Si", 0.5, 0.75, 0.1677], ["Si", 0.75, 0.5, 0.1677], ["Si", 0.125, 0.125, 0.1258], ["Si", 0.375, 0.375, 0.1258], ["Si", 0.125, 0.625, 0.1258], ["Si", 0.375, 0.875, 0.1258], ["Si", 0.625, 0.125, 0.1258], ["Si", 0.875, 0.375, 0.1258], ["Si", 0.625, 0.625, 0.1258], ["Si", 0.875, 0.875, 0.1258], ["Si", 0.0005, 0.0031, 0.0827], ["Si", 0.2556, 0.2447, 0.0846], ["Si", 0.9972, 0.5034, 0.0827], ["Si", 0.2467, 0.7508, 0.0809], ["Si", 0.5063, 0.9979, 0.0848], ["Si", 0.7513, 0.2461, 0.0833], ["Si", 0.4971, 0.5022, 0.0829], ["Si", 0.7535, 0.7453, 0.0848], ["Si", 0.1476, 0.3902, 0.0482], ["Si", 0.3895, 0.128, 0.0434], ["Si", 0.1283, 0.8894, 0.0387], ["Si", 0.373, 0.6232, 0.0378], ["Si", 0.6338, 0.382, 0.0435], ["Si", 0.8692, 0.1181, 0.0387], ["Si", 0.6278, 0.8666, 0.0443], ["Si", 0.8806, 0.6343, 0.0397], ["Si", 0.9132, 0.2572, 0.9848], ["Si", 0.2792, 0.9989, 0.0007], ["Si", 0.9894, 0.7782, 0.9983], ["Si", 0.2806, 0.4623, 0.9978], ["Si", 0.4995, 0.2702, 0.0027], ["Si", 0.7691, 0.9555, 0.999], ["Si", 0.4756, 0.786, 0.0012], ["Si", 0.7624, 0.4969, 0.0001], ["N", 0.5581, 0.6012, 0.597], ["O", 0.9371, 0.5274, 0.8386], ["O", 0.164, 0.7801, 0.7757], ["N", 0.413, 0.4366, 0.4405], ["Si", 0.3983, 0.658, 0.6141], ["Si", 0.4776, 0.7379, 0.9127], ["Si", 0.3057, 0.9574, 0.6108], ["O", 0.1637, 0.7875, 0.8597], ["O", 0.8077, 0.0712, 0.6351], ["O", 0.7669, 0.1625, 0.7975], ["O", 0.2108, 0.2485, 0.9054], ["Si", 0.1922, 0.0202, 0.7942], ["O", 0.5655, 0.173, 0.6957], ["Si", 0.2507, 0.7861, 0.819], ["N", 0.1666, 0.3038, 0.7371], ["O", 0.9973, 0.2, 0.5925], ["O", 0.0568, 0.2627, 0.9692], ["O", 0.4215, 0.9879, 0.729], ["Si", 0.1113, 0.1521, 0.6193], ["O", 0.163, 0.0123, 0.8909], ["O", 0.7986, 0.781, 0.7156], ["O", 0.8762, 0.4002, 0.9907], ["Si", 0.8425, 0.2387, 0.7619], ["O", 0.2824, 0.8212, 0.7022], ["Si", 0.6169, 0.0583, 0.4855], ["O", 0.4531, 0.4497, 0.5237], ["N", 0.8709, 0.8609, 0.9743], ["Si", 0.8862, 0.3537, 0.4907], ["N", 0.3031, 0.639, 0.8079], ["O", 0.823, 0.6503, 0.5757], ["O", 0.0637, 0.7649, 0.5927], ["O", 0.8286, 0.7504, 0.5083], ["O", 0.7739, 0.1942, 0.5644], ["O", 0.5425, 0.7636, 0.9566], ["O", 0.2798, 0.2987, 0.4763], ["Si", 0.9129, 0.1483, 0.555], ["O", 0.5066, 0.9708, 0.4698], ["O", 0.6201, 0.6286, 0.4315], ["N", 0.1553, 0.0003, 0.5995], ["N", 0.2588, 0.5757, 0.7262], ["O", 0.8663, 0.0025, 0.7094], ["O", 0.9597, 0.9548, 0.4719], ["Si", 0.7032, 0.5855, 0.9108], ["Si", 0.5162, 0.3128, 0.6887], ["Si", 0.5154, 0.2098, 0.8903], ["N", 0.518, 0.1752, 0.7765], ["O", 0.7323, 0.9756, 0.5013], ["Si", 0.273, 0.4133, 0.7176], ["N", 0.8452, 0.398, 0.7686], ["Si", 0.0807, 0.653, 0.6264], ["Si", 0.7058, 0.7006, 0.6002], ["O", 0.3941, 0.3669, 0.9881], ["N", 0.311, 0.3809, 0.7995], ["Si", 0.0267, 0.9129, 0.5944], ["N", 0.8596, 0.4807, 0.5162], ["N", 0.8275, 0.6682, 0.9076], ["O", 0.6764, 0.4548, 0.8846], ["Si", 0.488, 0.4584, 0.5719], ["Si", 0.9107, 0.7774, 0.9268], ["Si", 0.6882, 0.9836, 0.626], ["O", 0.2202, 0.6729, 0.6468], ["Si", 0.8379, 0.6704, 0.6837], ["Si", 0.764, 0.4176, 0.7191], ["O", 0.5825, 0.6583, 0.8911], ["N", 0.6528, 0.9937, 0.7514], ["O", 0.2616, 0.0842, 0.9591], ["N", 0.6254, 0.4358, 0.686], ["Si", 0.9225, 0.0374, 0.665], ["N", 0.2268, 0.2588, 0.6141], ["O", 0.0616, 0.3639, 0.8152], ["Si", 0.0492, 0.4609, 0.8628], ["Si", 0.2278, 0.4222, 0.6199], ["O", 0.0697, 0.9697, 0.8192], ["N", 0.8137, 0.8394, 0.4322], ["O", 0.6541, 0.9339, 0.6725], ["O", 0.9389, 0.9931, 0.5612], ["N", 0.41, 0.477, 0.8756], ["Si", 0.888, 0.6225, 0.5281], ["O", 0.9593, 0.8791, 0.8915], ["O", 0.0702, 0.5905, 0.4441], ["O", 0.574, 0.1475, 0.5231], ["O", 0.1031, 0.5094, 0.6108], ["N", 0.3174, 0.9337, 0.8158], ["O", 0.2215, 0.7417, 0.4694], ["O", 0.0358, 0.7261, 0.9529], ["Si", 0.1906, 0.634, 0.7688], ["Si", 0.4614, 0.328, 0.7803], ["Si", 0.1254, 0.3394, 0.9331], ["O", 0.6917, 0.8524, 0.5987], ["Si", 0.5312, 0.0825, 0.7333], ["O", 0.0384, 0.6544, 0.522], ["O", 0.2016, 0.1629, 0.8091], ["Si", 0.6272, 0.1918, 0.5674], ["O", 0.9752, 0.1754, 0.754], ["Si", 0.6372, 0.0835, 0.796], ["O", 0.2373, 0.5247, 0.5023], ["O", 0.6837, 0.5341, 0.9594], ["Si", 0.2587, 0.1075, 0.9103], ["N", 0.3148, 0.038, 0.659], ["O", 0.651, 0.1432, 0.893], ["N", 0.181, 0.0371, 0.7393], ["N", 0.3624, 0.8784, 0.9914], ["N", 0.4001, 0.1, 0.884], ["Si", 0.3049, 0.6787, 0.6898], ["O", 0.5717, 0.003, 0.8324], ["O", 0.641, 0.1285, 0.4416], ["O", 0.0125, 0.3836, 0.9025], ["N", 0.2162, 0.4628, 0.9486], ["O", 0.5678, 0.33, 0.5794], ["Si", 0.2914, 0.9713, 0.7067], ["O", 0.819, 0.2117, 0.948], ["Si", 0.3465, 0.4317, 0.4883], ["O", 0.7615, 0.3049, 0.4671], ["O", 0.5595, 0.2248, 0.9557], ["O", 0.4432, 0.2811, 0.6457], ["N", 0.4441, 0.6443, 0.6659], ["Si", 0.9599, 0.4718, 0.7926], ["O", 0.3473, 0.6652, 0.9218], ["Si", 0.1389, 0.6273, 0.4866], ["O", 0.975, 0.3704, 0.4496], ["N", 0.7159, 0.6574, 0.651], ["O", 0.3544, 0.8778, 0.4229], ["Si", 0.8324, 0.8766, 0.483], ["O", 0.9442, 0.2265, 0.5138], ["O", 0.6816, 0.0174, 0.9629], ["Si", 0.0814, 0.912, 0.8665], ["O", 0.8399, 0.5396, 0.7076], ["O", 0.966, 0.9136, 0.6409], ["Si", 0.7401, 0.9226, 0.7146], ["Si", 0.2937, 0.5322, 0.9082], ["N", 0.1903, 0.5147, 0.8673], ["O", 0.0578, 0.5607, 0.7699], ["O", 0.9721, 0.6691, 0.6607], ["Si", 0.6882, 0.1479, 0.9412], ["N", 0.352, 0.5047, 0.5978], ["N", 0.5555, 0.4078, 0.8099], ["Si", 0.1843, 0.2978, 0.7904], ["Si", 0.093, 0.1645, 0.7217], ["Si", 0.4341, 0.972, 0.8522], ["O", 0.7765, 0.2662, 0.716], ["O", 0.2485, 0.4237, 0.6691], ["Si", 0.5502, 0.4137, 0.8611], ["N", 0.4194, 0.3562, 0.7277], ["O", 0.4434, 0.8509, 0.8812], ["O", 0.3625, 0.8121, 0.6037], ["N", 0.0459, 0.1382, 0.6705], ["Si", 0.5862, 0.5731, 0.6585], ["Si", 0.3544, 0.1707, 0.6291], ["O", 0.3804, 0.0756, 0.5899], ["O", 0.6029, 0.0844, 0.6027], ["Si", 0.3175, 0.5017, 0.8339]]}, "definitions": "The barrier for holes is the channel's valence edge less the insulator's, and that for electrons is the insulator's conduction edge less the channel's. By our own rule, the glass's valence edge passes over one filled level for every 20 anions, which in oxides usually puts it 0.2 to 0.7 eV under the highest, and with nitrogen can put it further. Its conduction edge passes over up to as many empty levels that are spread over fewer than ten atoms.", "run_times": ["r²SCAN and HSE06 on the channel's crystal in our DFT code (8 atoms): 26 s on 16 vCPUs (Intel Xeon).", "melt, quench and vibrations of the glass with PET-MAD, 6 runs (118 atoms): 2,823 to 2,901 s each on 4 vCPUs (AMD EPYC).", "r²SCAN relaxation of the glass in our DFT code, 6 runs (118 atoms): 81 to 374 s each on 16 vCPUs (AMD EPYC, Intel Xeon).", "levels of the glass in our DFT code, once with HSE06 and twice with dielectric-dependent PBE0, 6 runs (118 atoms): 159 to 203 s each on 16 vCPUs (AMD EPYC).", "melt and quench of the insulator on the channel with PET-MAD, 10 runs (239 atoms): 878 to 1,660 s each on 16 vCPUs (AMD EPYC).", "r²SCAN relaxation of the stack in our DFT code, 10 runs (239 atoms): 88 to 274 s each on 16 vCPUs (AMD EPYC, Intel Xeon)."]}